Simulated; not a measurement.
{"material": "Fe₃Si on c-BN(110)", "family": "contacts to nitride semiconductors", "design": {"semiconductor": "c-BN", "face": "(110)", "contact": "Fe3Si"}, "name": "Fe₃Si on c-BN(110)", "semiconductor": "c-BN", "semiconductor_face": "(110)", "contact": "Fe3Si", "contact_structure": "D0₃", "contact_space_group": "Fm-3m", "spin": "parallel moments", "terminating_element": null, "segregated_element": null, "method": "Periodic cells of alternating semiconductor and contact, each with two interfaces and its own orientation of the contact, which takes the strain. The learned potential PET-MAD chose each cell's endings and arrangement. Our DFT code then relaxed all but the semiconductor's middle in r²SCAN (PAW, 480 eV). A barrier joins r²SCAN's Fermi level to the bulk's HSE06 band edges through the electrostatic potential in that middle, with spin–orbit coupling in the valence edge. It and the interface energy are means of the cell's two interfaces. The interface energy is against the bulk semiconductor and the strained contact, whose strain energy is the learned potential's, at the chemical potentials given, which are in the middle of any range that is left free, and against the pure element for any added atoms. That with no reservoir has each cell at the potentials that favour it least, of those that the two crystals allow. A relaxation has settled once its forces are under 0.12 eV/Å and the next step promises under 0.03 eV, or once they are under 0.35 eV/Å and two steps have gained under 0.03 eV.", "check_against_measurements": {"summary": "This method failed its comparison with measurements on such contacts. Against published electron barriers of 13 contacts on GaN and AlN, it was 1.16 eV off (root mean square), though studies of n-type and p-type layers differ by more than that among themselves. Within one study, the difference between two contacts was 1.00 eV off, which is worse than the 0.42 eV of predicting none. AlGaN₂, BN, most compounds and interface energies are unchecked. That comparison came before the search was made to favour stoichiometric faces, and a rerun of most of its cases was still worse than predicting none. The calculated gaps of GaN and AlN are 3.15 and 5.61 eV, against a measured 3.43 (Liu et al., MRS Proceedings) and 6.02 (Physical Review B 82, 075208, 2010). So these values are this method's, and aren't known to be a real contact's.", "properties": {}}, "notes": ["with one cell, the barrier is that of the arrangement found, and another search could give a different one", "every interface is clean and at 0 K; the search lets the outer 3 to 4 Å of each crystal mix, which for a reactive metal can take up most or all of the contact, as that may be only 11 Å thick", "the search is short and can miss the lowest arrangement, and the barriers have no image lowering or band bending", "the k-mesh is shifted to leave out the zone's centre, so states at a band's very edge aren't sampled; a negative barrier means that the Fermi level lies in the band, and its size is rough", "VASP supplied the band edges' small steps from the k-mesh to the true extrema, and the spin–orbit shift", "in choosing the cells, any more or less N than a stoichiometric face has was priced at whichever end of the semiconductor's range of chemical potentials favours it least", "the learned potential has no spin; in r²SCAN the moments were set parallel and no other order was tried, though the real crystal may be antiferromagnetic or nonmagnetic"], "caution": "Some of these results are doubtful; see the notes after them.", "electron_barrier_eV": 2.42, "hole_barrier_eV": 3.36, "hse06_band_gap_eV": 5.78, "interface_energy_J_per_m2": 4.08, "interface_energy_with_no_reservoir_J_per_m2": 4.24, "values_are": "means over the cells", "cells_without_a_result": 0, "barrier_standard_error_eV": 0.27, "barrier_standard_error_is": "from the 0.27 eV by which such a contact's cells usually scatter", "chemical_potentials_against_the_elements_eV": {"B": -1.32, "N": -1.32, "Fe": -0.14, "Si": -0.41}, "cells": [{"contact_face": "(111)", "contact_strains_percent": [5.0, -3.6], "area_angstrom2": 55.4, "formula": "B90Fe52N90Si20", "electron_barrier_eV": 2.42, "hole_barrier_eV": 3.36, "interface_energy_J_per_m2": 4.08, "rough_electron_barriers_at_the_semiconductors_upper_and_lower_faces_from_the_field_in_its_middle_eV": [2.66, 2.18], "k_mesh": [4, 4, 1], "largest_force_eV_per_angstrom": 0.801, "relaxation_settled": false, "thickest_mixed_layer_angstrom": 0.0, "contact_atoms": 72, "contact_atoms_over_3.6_angstrom_from_the_semiconductors": 48, "structure_from_the_learned_potential": {"lattice_angstrom": [[0.0, 7.227, 0.0], [-7.665, 0.0, 0.0], [0.653, 0.393, 34.012]], "species": ["Fe", "Fe", "Fe", "Fe", "Fe", "Fe", "Fe", "Fe", "Fe", "Fe", "Fe", "Fe", "Si", "Si", "Si", "Si", "Fe", "Fe", "Fe", "Fe", "N", "N", "N", "N", "B", "B", "N", "N", "B", "B", "B", "B", "N", "B", "N", "B", "N", "N", "B", "B", "B", "B", "N", "N", "N", "N", "B", "B", "B", "N", "N", "B", "N", "N", "B", "B", "B", "N", "N", "B", "N", "N", "B", "N", "N", "B", "B", "B", "N", "N", "N", "N", "N", "N", "B", "B", "B", "B", "B", "B", "N", "N", "N", "N", "N", "N", "B", "B", "B", "B", "B", "B", "N", "N", "N", "N", "N", "N", "B", "B", "B", "B", "B", "B", "N", "N", "N", "N", "N", "N", "B", "B", "B", "B", "B", "B", "N", "N", "N", "N", "N", "N", "B", "B", "B", "B", "B", "B", "N", "N", "N", "N", "N", "N", "B", "B", "B", "B", "B", "B", "N", "N", "B", "N", "N", "N", "N", "B", "B", "B", "B", "B", "B", "N", "B", "B", "N", "B", "N", "B", "B", "N", "N", "N", "B", "B", "B", "B", "N", "N", "N", "N", "N", "N", "B", "B", "B", "B", "B", "B", "B", "B", "N", "N", "N", "N", "N", "N", "N", "B", "N", "B", "B", "B", "N", "N", "N", "N", "B", "B", "Si", "Si", "Si", "Si", "Fe", "Fe", "Fe", "Fe", "Fe", "Fe", "Fe", "Fe", "Fe", "Fe", "Fe", "Fe", "Si", "Si", "Si", "Si", "Fe", "Fe", "Fe", "Fe", "Fe", "Fe", "Fe", "Fe", "Fe", "Fe", "Fe", "Fe", "Si", "Si", "Si", "Si", "Fe", "Fe", "Fe", "Fe", "Fe", "Fe", "Fe", "Fe", "Fe", "Fe", "Fe", "Fe", "Si", "Si", "Si", "Si"], "cartesian_positions_angstrom": [[-0.306, 6.078, -13.066], [-2.242, 2.508, -13.161], [-6.087, 2.398, -13.049], [-4.169, 6.042, -13.128], [-2.211, 4.812, -12.206], [-0.408, 1.199, -12.193], [-6.106, 4.906, -12.168], [-4.078, 1.291, -12.175], [-4.179, 3.549, -11.59], [-6.058, -0.029, -11.627], [-2.208, 7.068, -11.436], [-0.352, 3.505, -11.507], [-0.299, 5.905, -10.738], [-2.242, 2.307, -10.802], [-4.242, 5.751, -10.804], [-6.0, 2.123, -10.758], [-6.195, 4.229, -10.076], [-4.031, 0.616, -10.077], [-2.386, 4.545, -9.936], [-0.195, 0.931, -9.926], [-3.772, 4.453, -8.298], [-6.464, 0.845, -8.299], [-1.292, 4.459, -8.265], [-1.283, 0.842, -8.257], [-5.101, 3.73, -8.228], [-5.137, 0.118, -8.224], [-6.38, 4.493, -8.229], [-3.852, 0.878, -8.225], [-2.584, 0.127, -8.168], [-7.651, 3.754, -8.169], [-2.539, 3.687, -8.084], [-0.032, 0.072, -8.085], [-5.119, 2.694, -7.08], [-3.827, 5.424, -7.067], [-5.114, 6.306, -7.078], [-6.405, 1.81, -7.058], [-0.002, 2.697, -7.068], [-2.565, 6.306, -7.059], [-3.853, 1.823, -7.025], [-1.295, 5.411, -7.03], [-6.389, 5.43, -7.021], [-1.272, 1.797, -7.023], [-0.018, 6.278, -7.011], [-2.562, 2.659, -7.012], [-6.392, 0.891, -5.763], [-3.84, 4.516, -5.767], [-5.117, 3.606, -5.748], [-5.112, -0.006, -5.75], [-2.56, 0.002, -5.739], [-6.389, 4.51, -5.742], [-3.843, 0.906, -5.751], [-0.01, 3.616, -5.742], [-1.292, 4.52, -5.738], [-1.28, 0.893, -5.735], [-2.558, 3.607, -5.715], [-0.008, -0.009, -5.716], [-3.834, 5.414, -4.469], [-5.111, 2.703, -4.483], [-5.109, 6.32, -4.485], [-6.388, 1.81, -4.484], [-7.674, 2.706, -4.477], [-2.555, 6.319, -4.481], [-3.835, 1.808, -4.461], [-2.556, 2.7, -4.468], [0.0, 6.312, -4.466], [-6.381, 5.416, -4.467], [-1.282, 1.803, -4.467], [-1.279, 5.418, -4.462], [-1.278, 4.517, -3.194], [-1.278, 0.903, -3.194], [-6.387, 4.517, -3.194], [-6.387, 0.903, -3.194], [-3.832, 4.517, -3.194], [-3.832, 0.903, -3.194], [0.0, 0.0, -3.194], [0.0, 3.613, -3.194], [-5.11, 0.0, -3.194], [-5.11, 3.613, -3.194], [-2.555, 0.0, -3.194], [-2.555, 3.613, -3.194], [0.0, 6.323, -1.916], [0.0, 2.71, -1.916], [-5.11, 6.323, -1.916], [-5.11, 2.71, -1.916], [-2.555, 6.323, -1.916], [-2.555, 2.71, -1.916], [-6.387, 1.807, -1.916], [-6.387, 5.42, -1.916], [-3.832, 1.807, -1.916], [-3.832, 5.42, -1.916], [-1.278, 1.807, -1.916], [-1.278, 5.42, -1.916], [-6.387, 0.903, -0.639], [-6.387, 4.517, -0.639], [-3.832, 0.903, -0.639], [-3.832, 4.517, -0.639], [-1.278, 0.903, -0.639], [-1.278, 4.517, -0.639], [-5.11, 3.613, -0.639], [-5.11, 7.227, -0.639], [-2.555, 3.613, -0.639], [-2.555, 7.227, -0.639], [0.0, 3.613, -0.639], [0.0, 7.227, -0.639], [-5.11, 2.71, 0.639], [-5.11, 6.323, 0.639], [-2.555, 2.71, 0.639], [-2.555, 6.323, 0.639], [-7.665, 2.71, 0.639], [-7.665, 6.323, 0.639], [-3.832, 5.42, 0.639], [-3.832, 1.807, 0.639], [-1.278, 5.42, 0.639], [-1.278, 1.807, 0.639], [-6.387, 5.42, 0.639], [-6.387, 1.807, 0.639], [-3.832, 4.517, 1.916], [-3.832, 0.903, 1.916], [-1.278, 4.517, 1.916], [-1.278, 0.903, 1.916], [-6.387, 4.517, 1.916], [-6.387, 0.903, 1.916], [-2.555, 0.0, 1.916], [-2.555, 3.613, 1.916], [0.0, 0.0, 1.916], [0.0, 3.613, 1.916], [-5.11, 0.0, 1.916], [-5.11, 3.613, 1.916], [-2.555, 6.323, 3.194], [-2.555, 2.71, 3.194], [0.0, 6.323, 3.194], [0.0, 2.71, 3.194], [-5.11, 6.323, 3.194], [-5.11, 2.71, 3.194], [-1.278, 1.807, 3.194], [-1.278, 5.42, 3.194], [-6.387, 1.807, 3.194], [-6.387, 5.42, 3.194], [-3.832, 1.807, 3.194], [-3.832, 5.42, 3.194], [-6.385, 0.894, 4.475], [-3.835, 0.895, 4.468], [-5.108, -0.005, 4.46], [-3.834, 4.509, 4.468], [-1.277, 0.896, 4.469], [-1.277, 4.5, 4.466], [-6.39, 4.502, 4.469], [-2.558, 3.608, 4.465], [0.0, -0.002, 4.468], [-7.663, 3.605, 4.463], [-2.553, -0.002, 4.464], [-5.108, 3.613, 4.465], [-3.833, 5.414, 5.738], [-2.559, 2.709, 5.747], [-6.383, 1.805, 5.742], [-3.836, 1.8, 5.741], [-5.111, 6.322, 5.74], [-1.275, 5.412, 5.734], [-2.555, 6.317, 5.741], [-1.283, 1.799, 5.739], [-6.387, 5.418, 5.733], [-0.002, 2.703, 5.747], [-0.0, 6.321, 5.749], [-5.11, 2.714, 5.75], [-2.55, 3.619, 7.004], [-0.007, 3.617, 7.001], [-5.109, -0.002, 6.999], [-2.564, -0.002, 7.002], [-3.828, 4.513, 7.023], [-3.842, 0.901, 7.013], [-1.277, 4.519, 7.011], [-1.282, 0.893, 7.023], [-6.395, 4.517, 7.02], [-6.384, 0.9, 7.022], [-5.108, 3.625, 7.023], [-7.663, 0.004, 7.018], [-1.278, 1.788, 8.282], [-3.833, 5.403, 8.283], [-6.375, 1.805, 8.283], [-6.401, 5.424, 8.286], [-3.835, 1.829, 8.288], [-1.28, 5.442, 8.287], [-2.556, 2.683, 8.303], [-2.556, 6.295, 8.305], [-5.107, 6.279, 8.312], [-0.003, 2.663, 8.311], [-5.122, 2.712, 8.338], [-7.662, 6.325, 8.337], [-3.808, 0.863, 9.44], [-5.031, 0.058, 9.443], [-1.303, 4.476, 9.438], [-0.082, 3.67, 9.441], [-2.582, 0.056, 9.473], [-2.529, 3.67, 9.473], [-6.319, 0.875, 9.524], [-6.463, 4.489, 9.522], [-3.834, 4.47, 9.543], [-1.28, 0.861, 9.546], [-7.627, 0.046, 9.608], [-5.154, 3.661, 9.607], [-5.771, 1.558, 11.131], [-6.998, 5.145, 11.141], [-3.572, 5.192, 11.19], [-1.53, 1.572, 11.199], [-3.722, 0.315, 11.287], [-1.396, 3.933, 11.291], [-7.438, 7.203, 11.935], [-5.325, 3.599, 11.944], [-3.389, 2.402, 12.342], [-1.703, 6.029, 12.341], [-5.304, 6.066, 12.332], [-7.465, 2.449, 12.335], [-5.448, 1.135, 13.314], [-7.312, 4.736, 13.33], [-3.52, 4.574, 13.416], [-1.566, 0.968, 13.435], [-3.509, 7.037, 13.831], [-1.584, 3.423, 13.828], [-7.349, 7.052, 14.193], [-5.411, 3.439, 14.2], [-7.375, 2.295, 14.708], [-5.387, 5.908, 14.703], [-3.478, 2.148, 14.751], [-1.616, 5.765, 14.757], [-1.479, 0.961, 15.71], [-7.215, 4.519, 15.582], [-5.535, 0.908, 15.556], [-3.62, 4.575, 15.686], [-5.423, 3.059, 16.469], [-3.52, 6.959, 16.2], [-1.578, 3.355, 16.191], [-7.334, 6.682, 16.463], [-7.407, 1.876, 17.093], [-5.359, 5.488, 17.09], [-3.397, 1.881, 17.091], [-1.684, 5.501, 17.096], [-1.587, 0.461, 17.991], [-7.346, 4.223, 17.874], [-5.411, 0.638, 17.839], [-3.506, 4.075, 17.948], [-3.534, 6.466, 18.502], [-1.559, 2.859, 18.497], [-7.291, 6.546, 18.697], [-5.459, 2.922, 18.712], [-7.37, 1.679, 19.449], [-5.406, 5.275, 19.436], [-3.478, 1.646, 19.428], [-1.596, 5.282, 19.431], [-1.605, 0.456, 20.298], [-7.324, 4.091, 20.215], [-5.402, 0.466, 20.143], [-3.522, 4.056, 20.204]]}, "structure_relaxed_in_r2scan": {"lattice_angstrom": [[0.0, 7.227, 0.0], [-7.665, 0.0, 0.0], [0.633, 0.215, 34.956]], "species": ["Fe", "Fe", "Fe", "Fe", "Fe", "Fe", "Fe", "Fe", "Fe", "Fe", "Fe", "Fe", "Si", "Si", "Si", "Si", "Fe", "Fe", "Fe", "Fe", "N", "N", "N", "N", "B", "B", "N", "N", "B", "B", "B", "B", "N", "B", "N", "B", "N", "N", "B", "B", "B", "B", "N", "N", "N", "N", "B", "B", "B", "N", "N", "B", "N", "N", "B", "B", "B", "N", "N", "B", "N", "N", "B", "N", "N", "B", "B", "B", "N", "N", "N", "N", "N", "N", "B", "B", "B", "B", "B", "B", "N", "N", "N", "N", "N", "N", "B", "B", "B", "B", "B", "B", "N", "N", "N", "N", "N", "N", "B", "B", "B", "B", "B", "B", "N", "N", "N", "N", "N", "N", "B", "B", "B", "B", "B", "B", "N", "N", "N", "N", "N", "N", "B", "B", "B", "B", "B", "B", "N", "N", "N", "N", "N", "N", "B", "B", "B", "B", "B", "B", "N", "N", "B", "N", "N", "N", "N", "B", "B", "B", "B", "B", "B", "N", "B", "B", "N", "B", "N", "B", "B", "N", "N", "N", "B", "B", "B", "B", "N", "N", "N", "N", "N", "N", "B", "B", "B", "B", "B", "B", "B", "B", "N", "N", "N", "N", "N", "N", "N", "B", "N", "B", "B", "B", "N", "N", "N", "N", "B", "B", "Si", "Si", "Si", "Si", "Fe", "Fe", "Fe", "Fe", "Fe", "Fe", "Fe", "Fe", "Fe", "Fe", "Fe", "Fe", "Si", "Si", "Si", "Si", "Fe", "Fe", "Fe", "Fe", "Fe", "Fe", "Fe", "Fe", "Fe", "Fe", "Fe", "Fe", "Si", "Si", "Si", "Si", "Fe", "Fe", "Fe", "Fe", "Fe", "Fe", "Fe", "Fe", "Fe", "Fe", "Fe", "Fe", "Si", "Si", "Si", "Si"], "cartesian_positions_angstrom": [[-0.32, 6.315, -13.438], [-2.202, 2.701, -13.459], [-6.07, 2.687, -13.489], [-4.123, 6.296, -13.498], [-2.217, 4.998, -12.597], [-0.311, 1.379, -12.577], [-6.063, 5.03, -12.677], [-4.127, 1.414, -12.687], [-4.156, 3.711, -11.727], [-6.021, 0.11, -11.721], [-2.267, 7.319, -11.599], [-0.27, 3.723, -11.618], [-0.292, 6.11, -11.073], [-2.226, 2.479, -11.091], [-4.194, 5.988, -11.142], [-6.004, 2.393, -11.14], [-6.125, 4.624, -10.251], [-4.088, 1.023, -10.263], [-2.33, 4.861, -10.15], [-0.187, 1.251, -10.135], [-3.812, 4.465, -8.274], [-6.404, 0.856, -8.273], [-1.295, 4.487, -8.291], [-1.249, 0.87, -8.282], [-5.102, 3.775, -8.157], [-5.119, 0.155, -8.159], [-6.377, 4.513, -8.278], [-3.84, 0.886, -8.278], [-2.544, 0.154, -8.187], [-7.664, 3.764, -8.185], [-2.552, 3.74, -8.135], [0.008, 0.117, -8.143], [-5.096, 2.715, -7.073], [-3.817, 5.428, -7.069], [-5.097, 6.324, -7.07], [-6.379, 1.817, -7.066], [0.014, 2.713, -7.06], [-2.55, 6.331, -7.063], [-3.826, 1.832, -7.052], [-1.282, 5.429, -7.056], [-6.379, 5.454, -7.052], [-1.26, 1.823, -7.058], [-0.003, 6.304, -7.059], [-2.544, 2.692, -7.062], [-6.401, 0.901, -5.742], [-3.821, 4.52, -5.745], [-5.096, 3.609, -5.739], [-5.108, 0.016, -5.752], [-2.552, 0.013, -5.747], [-6.359, 4.532, -5.75], [-3.83, 0.918, -5.748], [0.017, 3.636, -5.753], [-1.277, 4.522, -5.741], [-1.273, 0.908, -5.752], [-2.546, 3.614, -5.748], [-0.009, -0.006, -5.74], [-3.832, 5.418, -4.47], [-5.113, 2.712, -4.465], [-5.098, 6.34, -4.484], [-6.395, 1.813, -4.472], [-7.676, 2.722, -4.484], [-2.558, 6.327, -4.481], [-3.83, 1.817, -4.464], [-2.556, 2.724, -4.478], [0.01, 6.325, -4.471], [-6.372, 5.428, -4.466], [-1.285, 1.809, -4.473], [-1.274, 5.427, -4.467], [-1.278, 4.517, -3.194], [-1.278, 0.903, -3.194], [-6.387, 4.517, -3.194], [-6.387, 0.903, -3.194], [-3.832, 4.517, -3.194], [-3.832, 0.903, -3.194], [0.0, 0.0, -3.194], [0.0, 3.613, -3.194], [-5.11, 0.0, -3.194], [-5.11, 3.613, -3.194], [-2.555, 0.0, -3.194], [-2.555, 3.613, -3.194], [0.0, 6.323, -1.916], [0.0, 2.71, -1.916], [-5.11, 6.323, -1.916], [-5.11, 2.71, -1.916], [-2.555, 6.323, -1.916], [-2.555, 2.71, -1.916], [-6.387, 1.807, -1.916], [-6.387, 5.42, -1.916], [-3.832, 1.807, -1.916], [-3.832, 5.42, -1.916], [-1.278, 1.807, -1.916], [-1.278, 5.42, -1.916], [-6.387, 0.903, -0.639], [-6.387, 4.517, -0.639], [-3.832, 0.903, -0.639], [-3.832, 4.517, -0.639], [-1.278, 0.903, -0.639], [-1.278, 4.517, -0.639], [-5.11, 3.613, -0.639], [-5.11, 7.227, -0.639], [-2.555, 3.613, -0.639], [-2.555, 7.227, -0.639], [0.0, 3.613, -0.639], [0.0, 7.227, -0.639], [-5.11, 2.71, 0.639], [-5.11, 6.323, 0.639], [-2.555, 2.71, 0.639], [-2.555, 6.323, 0.639], [-7.665, 2.71, 0.639], [-7.665, 6.323, 0.639], [-3.832, 5.42, 0.639], [-3.832, 1.807, 0.639], [-1.278, 5.42, 0.639], [-1.278, 1.807, 0.639], [-6.387, 5.42, 0.639], [-6.387, 1.807, 0.639], [-3.832, 4.517, 1.916], [-3.832, 0.903, 1.916], [-1.278, 4.517, 1.916], [-1.278, 0.903, 1.916], [-6.387, 4.517, 1.916], [-6.387, 0.903, 1.916], [-2.555, 0.0, 1.916], [-2.555, 3.613, 1.916], [0.0, 0.0, 1.916], [0.0, 3.613, 1.916], [-5.11, 0.0, 1.916], [-5.11, 3.613, 1.916], [-2.555, 6.323, 3.194], [-2.555, 2.71, 3.194], [0.0, 6.323, 3.194], [0.0, 2.71, 3.194], [-5.11, 6.323, 3.194], [-5.11, 2.71, 3.194], [-1.278, 1.807, 3.194], [-1.278, 5.42, 3.194], [-6.387, 1.807, 3.194], [-6.387, 5.42, 3.194], [-3.832, 1.807, 3.194], [-3.832, 5.42, 3.194], [-6.382, 0.907, 4.474], [-3.835, 0.91, 4.47], [-5.108, 0.003, 4.466], [-3.839, 4.516, 4.471], [-1.277, 0.902, 4.468], [-1.276, 4.532, 4.478], [-6.395, 4.523, 4.477], [-2.552, 3.621, 4.466], [0.005, 0.007, 4.467], [-7.671, 3.62, 4.464], [-2.559, 0.004, 4.466], [-5.119, 3.617, 4.468], [-3.83, 5.425, 5.745], [-2.562, 2.718, 5.74], [-6.389, 1.817, 5.748], [-3.838, 1.812, 5.749], [-5.11, 6.33, 5.746], [-1.277, 5.432, 5.758], [-2.556, 6.334, 5.742], [-1.281, 1.817, 5.737], [-6.392, 5.43, 5.756], [0.001, 2.718, 5.739], [-0.001, 6.336, 5.746], [-5.114, 2.715, 5.743], [-2.548, 3.623, 7.015], [-0.002, 3.624, 7.01], [-5.108, 0.009, 7.016], [-2.568, 0.003, 7.023], [-3.836, 4.515, 7.013], [-3.841, 0.916, 7.02], [-1.272, 4.528, 7.023], [-1.288, 0.906, 7.005], [-6.391, 4.528, 7.037], [-6.382, 0.908, 7.02], [-5.117, 3.62, 7.029], [-7.665, 0.016, 7.031], [-1.278, 1.795, 8.287], [-3.83, 5.401, 8.294], [-6.366, 1.826, 8.299], [-6.419, 5.441, 8.321], [-3.836, 1.847, 8.319], [-1.283, 5.462, 8.32], [-2.554, 2.697, 8.297], [-2.563, 6.31, 8.311], [-5.108, 6.289, 8.308], [-0.002, 2.684, 8.307], [-5.121, 2.74, 8.327], [-7.665, 6.36, 8.328], [-3.824, 0.875, 9.472], [-5.034, 0.057, 9.459], [-1.293, 4.482, 9.464], [-0.077, 3.67, 9.466], [-2.591, 0.062, 9.506], [-2.524, 3.668, 9.503], [-6.309, 0.896, 9.558], [-6.472, 4.516, 9.575], [-3.83, 4.482, 9.532], [-1.283, 0.872, 9.524], [-7.637, 0.036, 9.654], [-5.151, 3.655, 9.648], [-5.572, 1.745, 11.114], [-7.18, 5.33, 11.129], [-3.579, 5.251, 11.144], [-1.509, 1.638, 11.14], [-3.612, 0.289, 11.403], [-1.479, 3.898, 11.392], [-7.4, 7.43, 11.92], [-5.348, 3.828, 11.966], [-3.411, 2.535, 12.459], [-1.672, 6.164, 12.45], [-5.396, 6.245, 12.516], [-7.363, 2.618, 12.532], [-5.409, 1.328, 13.364], [-7.357, 4.939, 13.376], [-3.532, 4.795, 13.396], [-1.565, 1.184, 13.398], [-3.536, 7.256, 14.053], [-1.561, 3.635, 14.061], [-7.312, 7.207, 14.257], [-5.45, 3.576, 14.277], [-7.388, 2.336, 14.984], [-5.382, 5.946, 14.966], [-3.431, 2.299, 14.932], [-1.662, 5.915, 14.926], [-1.585, 0.982, 15.836], [-7.347, 4.691, 15.789], [-5.418, 1.074, 15.78], [-3.514, 4.596, 15.827], [-5.442, 3.349, 16.638], [-3.528, 6.96, 16.569], [-1.571, 3.352, 16.585], [-7.322, 6.97, 16.639], [-7.35, 2.062, 17.454], [-5.421, 5.672, 17.436], [-3.494, 2.076, 17.412], [-1.604, 5.702, 17.413], [-1.6, 0.78, 18.27], [-7.364, 4.41, 18.242], [-5.414, 0.789, 18.229], [-3.49, 4.389, 18.246], [-3.512, 6.719, 19.043], [-1.585, 3.109, 19.066], [-7.339, 6.736, 19.074], [-5.432, 3.121, 19.051], [-7.339, 1.84, 19.91], [-5.425, 5.44, 19.868], [-3.509, 1.826, 19.857], [-1.593, 5.455, 19.887], [-1.582, 0.558, 20.742], [-7.341, 4.185, 20.72], [-5.43, 0.534, 20.693], [-3.505, 4.148, 20.692]]}}], "notes_on_the_results": {"notes": ["the relaxation of cell 1 stopped before it had settled, so those values aren't a fully relaxed interface's", "the search could add or remove atoms at the chemical potentials given, as if from a reservoir, and the interface energy includes what that gained; had the two crystals been their only source, with pure elements left over, the same cells would give 4.24 J/m², or less if those elements reacted in turn"]}, "run_times": ["structure search with the learned potential PET-MAD (252 atoms): 1,626 s on 16 vCPUs (AMD EPYC).", "r²SCAN relaxation in our DFT code (252 atoms): 2,166 s on 16 vCPUs (Intel Xeon).", "r²SCAN single point in our DFT code (252 atoms): 21,225 s on 16 vCPUs (Intel Xeon)."]}